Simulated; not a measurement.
{"material": "anatase TiO₂ with 1 La for Ti and 1 P for Ti in 16 formula units, in the lowest arrangement found, stress-free", "wanted": "its permittivity, soft modes and gap, as a capacitor's dielectric", "series": ["anatase TiO₂ with 1 M for Ti and 1 P for Ti in 16 formula units, in the lowest arrangement found, stress-free: M changes", "anatase TiO₂ with 1 La for Ti in 16 formula units, made neutral, in the lowest arrangement found, stress-free: what makes it neutral changes", "anatase TiO₂ with 1 La for Ti and 1 M for Ti in 16 formula units, in the lowest arrangement found, stress-free: M changes", "anatase TiO₂ with n times 1 La for Ti and 1 P for Ti, in the lowest arrangement found, stress-free: the share changes"], "method": "Plane-wave PAW DFT in VASP 6.6.1 (a patched build, r10), at 0 K and without spin, in a neutral periodic cell, Ti₁₄LaPO₃₂. It has a cutoff of 600 eV, mostly the GW potentials, a correction for Pulay stress, and 4 k-points, moved a quarter of a step off Γ. The learned potential PET-MAD relaxed all 5 distinct arrangements of the added and missing atoms. It then searched for distortions from 184 shaken starts, and PBEsol relaxed its lowest 6 minima and went on from the lowest. The arrangements had two searches, of which the second and longer favoured symmetric ones, and replaced the first only if PBEsol put it 3 meV per formula unit lower. As the cell repeats, its added La and P atoms form endless rows of sites under 4 Å apart. Each functional relaxed the atoms and the lattice itself, and went on downhill wherever a vibration at Γ was unstable, alone or with a strain, whose stiffness was taken from the learned potential. So only distortions with this cell's period were tried. Force constants are by central differences: along all 141 directions in PBEsol, and along the soft and polar ones (31 in r²SCAN+rVV10 and 42 in the LDA) in the others, with PBEsol's between the rest. Optical permittivities and Born charges are by perturbation theory, which VASP doesn't have for meta-GGAs. So each permittivity that is labelled r²SCAN+rVV10 has that functional's structure and forces, but PBEsol's optical part and Born charges on that structure. For fields of 1 MV/cm, the atoms are relaxed at fixed strain under the field's forces on their zero-field Born charges, with the symmetry that the field leaves. Gaps are on a finer mesh through Γ. A hybrid's is for the r²SCAN+rVV10 structure, as PBEsol's gap there plus the hybrid's change from it on a coarse mesh. The dielectric-dependent hybrid is PBE0 with its share of exact exchange set to 1 over PBEsol's mean optical permittivity there.", "definitions": "Permittivities are relative and at fixed strain, for one domain with classical ions at 0 K, and have no part from moving walls, hopping defects or carriers. a, b and c are the conventional axes of the ideal anatase structure, as this cell deforms them. Where it shears them, values along a, b and c are along the three perpendicular directions that lie nearest to them. A mean is a third of the trace. A numerical range is for every force constant being 0.1 eV/Å² stiffer or softer, and a permittivity is given as over a value where a direction that carries a dipole is too flat to resolve. The permittivity between two fields is the change in electric displacement over the change in field, each applied to the relaxed cell. An axis's soft mode is the lowest transverse vibration that gives at least a tenth of the ions' permittivity along it, or else the one that gives most. Where several give about a tenth, a slight change in the forces can change which that is. A negative frequency is an imaginary one. A polar distortion is one that allows a polarisation which the ions on their ideal sites wouldn't, and may be only a dopant's off-centring. Shifts are from the nearest ideal sites, less the anions' mean shift. Their polarisation has no part from the electrons, and includes that of the atoms that move around a dopant or vacancy, which isn't ferroelectricity. Space groups hold within 0.012 Å, and coordinations are Hoppe's effective ones. A cell's framework is the bonds of the cations on Ti's sites, up to 1.3 times each one's mean length. The cell counts as its phase while it keeps most of the ideal framework's bonds, gains few others, and keeps roughly its shape, so it may be tilted, distorted, or rebuilt around a dopant.", "known_errors": ["Against measurements, where the first method is judged by marks that were set beforehand. In these checks alone, a cell with any polar distortion counts as having a 1/ε of 0, since none of the measured crystals is ferroelectric.", "1/ε of rutile, anatase, SnO₂ and GeO₂ at room temperature, in r²SCAN+rVV10, PBEsol and the LDA: 7 values are off by a mean 27%, 31% and 21%, or with signs −23%, −31% and −19% (mark 20%). That misses.", "1/ε of rutile, titanates and BaZrO₃ under 50 K, in r²SCAN+rVV10, PBEsol and the LDA: 6 values are off by a mean 32%, 49% and 31%, or with signs −27%, −49% and −2.7% (mark 20%). That misses.", "1/ε between undoped oxides or their axes, in r²SCAN+rVV10, PBEsol and the LDA: 20 changes are off by 23%, 24% and 26% of their mean size (mark 50%); the sign is right in 20, 20 and 20 of 20 (mark 80%). That passes. Scored again afterwards, with each polar cell's own permittivity: 20 changes are off by 24%, 26% and 26% of their mean size; the sign is right in 20, 19 and 20 of 20.", "1/ε with doping or alloying, in rutile, perovskites and MgO, where Al in rutile has only a sign, in r²SCAN+rVV10, PBEsol and the LDA: 7 changes are off by 132%, 122% and 136% of their mean size (mark 50%); the sign is right in 8, 5 and 7 of 10 (mark 80%). That misses. Scored again afterwards, with each polar cell's own permittivity: 7 changes are off by 62%, 72% and 63% of their mean size; the sign is right in 8, 6 and 7 of 10.", "SrTiO₃'s permittivity between ±1 MV/cm at room temperature, from a fit that is probably extrapolated, and which of two directions in rutile a field lowers more, in r²SCAN+rVV10, PBEsol and the LDA: 1 value is off by 39%, 54% and 17%, or with signs 39%, 54% and 17% (mark 30%); the sign is right in 1, 1 and 1 of 1 (mark 100%). That misses.", "Undoped oxides' soft modes at room temperature, in r²SCAN+rVV10, PBEsol and the LDA: 11 values are off by a mean 17%, 27% and 15%, or with signs −14%, −27% and −9% (mark 15%). That misses.", "Undoped oxides' lattice constants at room temperature, in r²SCAN+rVV10, PBEsol and the LDA: 12 values are off by a mean 0.2%, 0.3% and 1.2%, or with signs −0.2%, −0.3% and −1.2% (mark 0.5%). That passes.", "Undoped oxides' optical permittivity, which for the first method is PBEsol's on its structure, in r²SCAN+rVV10, PBEsol and the LDA: 7 values are off by a mean 15%, 16% and 15%, or with signs 15%, 16% and 15% (mark 10%). That misses.", "Undoped oxides' gaps, mostly optical ones, in HSE06, the dielectric-dependent hybrid, r²SCAN+rVV10, PBEsol and the LDA: 18 values are off by a mean 8%, 6%, 29%, 42% and 40%, or with signs −2.6%, 3.0%, −29%, −42% and −40% (mark 10%); 11 changes are off by 38%, 20%, 38%, 48% and 43% of their mean size (mark 50%); the sign is right in 10, 11, 10, 9 and 10 of 11 (mark 80%). That passes.", "A ferroelectric cell's permittivity is that of one frozen domain. So a dopant or strain that makes it more polar can lower it here, and yet raise it at room temperature, by bringing the Curie point nearer. No such permittivity has a check against measurements.", "A finer k-mesh moved a soft mode's force constant by up to 0.1 eV/Å² in rutile, anatase and SrTiO₃, which is about 3% of a permittivity of 100, and 30% of one of 1,000. Equivalent axes can differ by as much. Four cases were repeated whole on finer meshes, which moved their gaps by under 1%.", "In the first 63 repeats in Quantum ESPRESSO, with other potentials, PBEsol's 1/ε differed by a median 3%. Soft crystals differed more: KTaO₃'s permittivity was about 330 here and 2,500 there, and BaO's 109 and 75.", "A doped cell is one arrangement, and not an average over them. So the arrangement, and the cell's shape, can decide the sign of a change, and of a trend with the share.", "The learned potential slightly favours polar forms. Of the first 135 cells that were searched again from another seed, two ended lower, by 1 and 4 meV per formula unit. "], "doubts": ["Some of these results are doubtful; see the notes after them."], "static_permittivity_along_a_b_c": {"r²SCAN+rVV10": [40.0, 50.2, 26.9], "PBEsol": [47.3, 54.5, 28.5], "LDA": [39.5, 46.1, 25.2]}, "mean_static_permittivity": {"r²SCAN+rVV10": 39.0, "PBEsol": 43.5, "LDA": 37.0}, "principal_static_permittivities": {"r²SCAN+rVV10": [25.3, 40.3, 51.4], "PBEsol": [26.5, 47.6, 56.3], "LDA": [24.1, 39.9, 46.9]}, "optical_permittivity_along_a_b_c": {"PBEsol on the r²SCAN+rVV10 structure": [6.39, 5.88, 5.57], "PBEsol": [6.42, 5.84, 5.56], "LDA": [6.49, 6.02, 5.63]}, "along b (the most polarisable axis in PBEsol)": {"static_permittivity's_numerical_range": {"r²SCAN+rVV10": [48.8, 51.7], "PBEsol": [52.9, 56.4], "LDA": [45.1, 47.3]}, "permittivity_between_fields_of_±1_MV_per_cm": {"r²SCAN+rVV10": 50.4, "PBEsol": 55.0, "LDA": 46.0}, "polarisation_gained_in_each_field_uC_per_cm2": {"r²SCAN+rVV10": [4.62, 4.12], "PBEsol": [5.1, 4.45], "LDA": [4.05, 3.92]}, "energy_stored_in_each_field_J_per_cm3": {"r²SCAN+rVV10": [2.35, 2.03], "PBEsol": [2.62, 2.18], "LDA": [2.02, 1.95]}}, "soft_mode_along_a_b_c_per_cm": {"r²SCAN+rVV10": [290, 138, 301], "PBEsol": [247, 161, 290], "LDA": [281, 252, 303]}, "its_share_of_the_ions'_permittivity": {"r²SCAN+rVV10": [0.22, 0.12, 0.05], "PBEsol": [0.12, 0.18, 0.09], "LDA": [0.14, 0.11, 0.08]}, "the_cell's_lowest_and_highest_optical_vibration_per_cm": {"PBEsol": [42, 1015]}, "gap_eV": {"r²SCAN+rVV10": 2.45, "PBEsol": 2.05, "LDA": 2.03, "HSE06": 3.6, "dielectric-dependent hybrid": 3.58}, "dielectric-dependent_hybrid's_share_of_exact_exchange": 0.168, "space_group": {"r²SCAN+rVV10": "P1, with a polar distortion", "PBEsol": "P1, with a polar distortion", "LDA": "P1, with a polar distortion"}, "a_b_c_A": {"r²SCAN+rVV10": [3.738, 3.868, 9.8], "PBEsol": [3.728, 3.87, 9.843], "LDA": [3.707, 3.82, 9.737]}, "angles_deg": {"r²SCAN+rVV10": [90.2, 90.3, 89.7], "PBEsol": [90.1, 90.0, 89.9], "LDA": [90.2, 90.1, 89.8]}, "volume_per_formula_unit_A3": {"r²SCAN+rVV10": 35.43, "PBEsol": 35.5, "LDA": 34.47}, "mean_polar_shift_of_Ti_along_a_b_c_A": {"r²SCAN+rVV10": [0.0, 0.003, -0.005], "PBEsol": [-0.004, 0.005, 0.0], "LDA": [-0.002, 0.004, -0.008]}, "polarisation_of_the_ions'_shifts_by_formal_charges_uC_per_cm2": {"r²SCAN+rVV10": 7.2, "PBEsol": 6.0, "LDA": 7.0}, "what_explains_them_in_r²SCAN+rVV10": {"by_element": {"Ti": {"mean_bond_A": 1.936, "shortest_bond_A": 1.724, "coordination": 5.6, "largest_shift_A": 0.35, "mean_PBEsol_born_charge_along_a_b_c_e": [6.59, 5.75, 5.23]}, "La": {"mean_bond_A": 2.309, "shortest_bond_A": 2.217, "coordination": 5.4, "largest_shift_A": 0.27, "mean_PBEsol_born_charge_along_a_b_c_e": [3.55, 4.99, 5.37]}, "P": {"mean_bond_A": 1.549, "shortest_bond_A": 1.527, "coordination": 4.0, "largest_shift_A": 0.5, "mean_PBEsol_born_charge_along_a_b_c_e": [3.8, 4.61, 4.67]}, "O": {"largest_shift_A": 0.75, "mean_PBEsol_born_charge_along_a_b_c_e": [-3.11, -2.82, -2.6]}}, "framework's_bonds": {"ideal": 96, "lost": 2, "new": 0}, "valence_edge": {"over_the_mean_potential_at_the_oxygen_cores_eV": 122.53, "elements'_shares": {"O": 0.96}}, "conduction_edge": {"over_the_mean_potential_at_the_oxygen_cores_eV": 124.98, "elements'_shares": {"Ti": 0.96}}}, "changes": {"from": "anatase TiO₂, stress-free", "1000 over the mean static permittivity": {"r²SCAN+rVV10": 4.6, "PBEsol": 3.7, "LDA": 4.7, "methods_agree_on_the_sign": "yes"}, "the permittivity between fields of ±1 MV/cm along the most polarisable axis": {"r²SCAN+rVV10": -6.9, "PBEsol": -7.6, "LDA": -7.1, "methods_agree_on_the_sign": "yes"}, "the gap, in eV": {"r²SCAN+rVV10": -0.1, "PBEsol": -0.09, "LDA": -0.08, "HSE06": -0.09, "dielectric-dependent hybrid": 0.08, "methods_agree_on_the_sign": "no"}}, "r²SCAN+rVV10_structure": {"cell_A": [[7.477, 0.018, -0.021], [0.017, 7.737, -0.014], [-0.025, -0.017, 9.8]], "fractional_positions": {"Ti": "0.0043 0.9936 0.0045; 0.2586 0.2744 0.4862; 0.0063 0.2379 0.2447; 0.2531 0.0124 0.7385; 0.9721 0.4954 0.0281; 0.2569 0.7813 0.4873; 0.0027 0.7454 0.2493; 0.4983 0.9940 0.0008; 0.7555 0.2417 0.4864; 0.5021 0.2354 0.2422; 0.7527 0.9934 0.7552; 0.4900 0.4969 0.0241; 0.7551 0.7673 0.5060; 0.5072 0.7471 0.2475", "La": "0.2186 0.5150 0.7505", "P": "0.7328 0.4446 0.7296", "O": "0.9945 0.9954 0.2059; 0.2679 0.2414 0.6813; 0.9996 0.2658 0.4507; 0.2510 0.9939 0.9538; 0.2402 0.0100 0.5215; 0.0010 0.2423 0.0483; 0.2531 0.2317 0.2844; 0.0051 0.0137 0.7933; 0.0139 0.4973 0.2180; 0.2736 0.7834 0.6848; 0.9996 0.7457 0.4561; 0.2475 0.4933 0.9793; 0.2578 0.5058 0.5096; 0.0020 0.7475 0.0473; 0.2531 0.7673 0.2877; 0.9060 0.4883 0.8078; 0.5130 0.9954 0.2051; 0.7386 0.2462 0.7011; 0.5081 0.2531 0.4470; 0.7543 0.9903 0.9545; 0.7603 0.0097 0.5335; 0.4984 0.2413 0.0464; 0.7534 0.2481 0.2882; 0.5015 0.0111 0.7980; 0.4820 0.4980 0.2154; 0.7533 0.7752 0.6975; 0.5098 0.7590 0.4521; 0.7418 0.4936 0.0347; 0.7422 0.4982 0.5746; 0.4973 0.7491 0.0464; 0.7538 0.7412 0.2914; 0.5600 0.4921 0.8033"}}, "notes_on_the_results": {"doubts": ["In r²SCAN+rVV10, PBEsol and the LDA the cell is polar, so its permittivity may be a frozen ferroelectric's, and far from that at room temperature."]}, "run_times": ["a search with the learned potential PET-MAD (48 atoms): 395 s on 16 vCPUs (AMD EPYC).", "a search with the learned potential PET-MAD (48 atoms): 601 s on 32 vCPUs (AMD EPYC).", "PBEsol relaxation in VASP, 7 runs (48 atoms): 277 to 740 s each on 32 vCPUs (AMD EPYC, Intel Xeon).", "PBEsol forces on displaced atoms in VASP, 11 runs (48 atoms): 1,703 to 3,681 s each on 32 vCPUs (AMD EPYC, Intel Xeon).", "r²SCAN+rVV10 relaxation in VASP, 3 runs (48 atoms): 684 to 2,194 s each on 32 vCPUs (AMD EPYC, Intel Xeon).", "PBEsol permittivity and Born charges by perturbation theory in VASP, 2 runs (48 atoms): 2,717 to 2,832 s each on 32 vCPUs (AMD EPYC, Intel Xeon).", "r²SCAN+rVV10 forces on displaced atoms in VASP, 10 runs (48 atoms): 678 to 2,401 s each on 32 vCPUs (AMD EPYC, Intel Xeon).", "r²SCAN+rVV10 relaxation under constant forces in VASP, 4 runs (48 atoms): 946 to 1,545 s each on 32 vCPUs (AMD EPYC, Intel Xeon).", "r²SCAN+rVV10 levels on a fine mesh in VASP (48 atoms): 1,030 s on 32 vCPUs (Intel Xeon).", "PBEsol relaxation under constant forces in VASP, 2 runs (48 atoms): 430 to 671 s each on 32 vCPUs (AMD EPYC, Intel Xeon).", "PBEsol levels on a fine mesh in VASP, 2 runs (48 atoms): 811 to 1,216 s each on 32 vCPUs (AMD EPYC).", "LDA relaxation in VASP (48 atoms): 715 s on 32 vCPUs (AMD EPYC).", "LDA forces on displaced atoms in VASP, 10 runs (48 atoms): 136 to 2,143 s each on 32 vCPUs (AMD EPYC, Intel Xeon).", "LDA permittivity and Born charges by perturbation theory in VASP (48 atoms): 2,488 s on 32 vCPUs (Intel Xeon).", "LDA relaxation under constant forces in VASP, 2 runs (48 atoms): 327 to 335 s each on 32 vCPUs (AMD EPYC, Intel Xeon).", "LDA levels on a fine mesh in VASP (48 atoms): 919 s on 32 vCPUs (Intel Xeon).", "HSE06 single point in VASP (48 atoms): 2,101 s on 32 vCPUs (AMD EPYC).", "dielectric-dependent hybrid single point in VASP (48 atoms): 1,811 s on 32 vCPUs (AMD EPYC)."]}